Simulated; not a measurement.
{"formula": "TiNi2Pt9", "space_group": "P4/mmm", "property": "Bader charges", "method": {"name": "r²SCAN, with Bader's analysis of the density", "program": "our DFT code", "known_error": "In our tests on over 100 crystals, our DFT code's and VASP's mean charges of an element differed by 0.01 e in the median, and by about 0.3 e at most, in perchlorates, where our DFT code's match a calculation with all the electrons."}, "notes": ["Sites are numbered by element in the order of the structure's list, and are given only where an element's atoms differ by 0.05 e or more.", "A Bader charge is not an oxidation state: in a salt it's usually smaller, and in an alloy it also counts how the atoms share the space.", "Our own script averages the atoms' charges, and gives any maximum of the density on a bond between two like atoms of a non-metal or metalloid to those atoms.", "Electrons between the atoms, as in an electride, count as an atom's unless the density has a maximum there.", "The values leave out spin–orbit coupling.", "The remaining notes are on the crystal's structure and ground state.", "r²SCAN can give a metal moments that are too large, or that the real one lacks, and can choose the wrong order."], "structure": {"cell": {"a": 3.881, "c": 11.583}, "sites": [["Ti", "1a", 0, 0, 0], ["Ni", "2g", 0, 0, 0.3402], ["Pt", "1c", 0.5, 0.5, 0], ["Pt", "2e", 0, 0.5, 0.5], ["Pt", "2h", 0.5, 0.5, 0.3336], ["Pt", "4i", 0, 0.5, 0.1672]], "relaxed_in": "r²SCAN", "starting_structure": "a calculated one from the Alexandria database"}, "values": {"mean_charges_e": {"Ti": 1.7, "Ni": 0.52, "Pt": -0.31}, "charges_of_unlike_sites_e": {"Pt1": -0.5, "Pt2": -0.19, "Pt3": -0.21, "Pt4": -0.36}, "mean_basin_volumes_Å3": {"Ti": 8.6, "Ni": 10.1, "Pt": 16.2}}, "ground_state": {"method": "r²SCAN", "program": "our DFT code", "energy_above_hull_meV_per_atom": 27, "magnetic_order": "antiferromagnetic"}, "run_times": {"this_property": ["Our DFT code, r²SCAN single point with Bader charges (24 atoms, 243 k-points, spin-polarised): 87 s on 16 vCPUs (AMD EPYC)."]}}